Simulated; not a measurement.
{"formula": "LaErS3", "space_group": "P2_1/m", "property": "band gap under pressure", "method": {"name": "r²SCAN, from cells of slightly less and more volume with the shape and atoms relaxed, at 0 K", "program": "our DFT code", "known_error": "In our tests of r²SCAN on nine mostly stiff crystals without moments, the gap's dE/d ln V was on average 1.0 eV from the measured one and its dE/dP 7 meV per GPa, though a soft crystal's error per GPa can be many times that; none of those tests used our PAW files with 4f in the core."}, "notes": ["With 4f held in the core, the band edges are those of the other electrons, and the real crystal may have a 4f level between them.", "The remaining notes are on the crystal's structure and ground state.", "Er is calculated as trivalent, with its 4f electrons held in the core, so their moment and levels are left out. Its PAW file is pslibrary's, regenerated with an added f projector that was set by agreement with VASP."], "structure": {"cell": {"a": 11.081, "b": 4.005, "c": 21.63, "beta": 101.28}, "sites": [["La", "2e", 0.0913, 0.25, 0.3651], ["La", "2e", 0.1999, 0.25, 0.0362], ["La", "2e", 0.3096, 0.25, 0.2337], ["La", "2e", 0.6987, 0.25, 0.2659], ["Er", "2e", 0.0286, 0.25, 0.8499], ["Er", "2e", 0.1815, 0.25, 0.5465], ["Er", "2e", 0.447, 0.25, 0.9167], ["Er", "2e", 0.5221, 0.25, 0.587], ["S", "2e", 0.0358, 0.25, 0.2296], ["S", "2e", 0.1251, 0.25, 0.6622], ["S", "2e", 0.2538, 0.25, 0.8252], ["S", "2e", 0.3653, 0.25, 0.4647], ["S", "2e", 0.4556, 0.25, 0.1343], ["S", "2e", 0.4926, 0.25, 0.7193], ["S", "2e", 0.6422, 0.25, 0.0138], ["S", "2e", 0.6571, 0.25, 0.4021], ["S", "2e", 0.7469, 0.25, 0.6721], ["S", "2e", 0.7951, 0.25, 0.8648], ["S", "2e", 0.9133, 0.25, 0.5347], ["S", "2e", 0.9424, 0.25, 0.0575]], "relaxed_in": "r²SCAN", "starting_structure": "a calculated one from the Materials Project"}, "values": {"gap_slope_with_pressure_meV_per_GPa": -38.0, "gap_slope_with_log_volume_eV": 3.02, "least_direct_gap_slope_with_log_volume_eV": 3.02, "hydrostatic_bulk_modulus_GPa": 79.5}, "ground_state": {"method": "r²SCAN", "program": "our DFT code", "energy_above_hull_meV_per_atom": 0, "band_gap_eV": 1.06, "magnetic_order_without_4f_moments": "none"}, "notes_on_the_results": {"notes": ["With 2% less and more volume (steps of 0.02 in ln V), and the shape and atoms relaxed, the pressure changes by +1.66 and −1.52 GPa, which is a bulk modulus of 79.5 GPa. Each 1% of volume changes a by 0.37%, b by 0.28% and c by 0.33%, and the angles too.", "The r²SCAN gap changes by −62 meV when squeezed and by +58 meV when stretched, so dE/d ln V is 3.02 eV and dE/dP is −38.0 meV per GPa.", "The gap stays direct, so the least direct gap has nearly the same slope.", "The remaining notes are on the crystal's structure and ground state.", "At its size, the gap in r²SCAN is typically 20 to 40% too narrow, by our tests, and can be under half the real one."]}, "run_times": {"this_property": ["Our DFT code, r²SCAN relaxation in a fixed cell, 7 runs (40 atoms, 48 k-points): from 34 s (3 steps) to 2.7 min (6 steps) on 16 vCPUs, summing to 8.6 min.", "Our DFT code, r²SCAN single point with band energies, 3 runs (40 atoms): from 15 s (10 k-points, bands at 24 k-points) to 36 s (12 k-points, bands at 34 k-points) on 16 vCPUs, summing to 81 s.", "Together these used 2.7 vCPU-hours."]}}